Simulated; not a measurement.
{"step": "SiCl3I* → SiCl3* + I*", "face": "Ti₅Si₃(0001)", "about": "Part of a network of reactions for the thermal atomic layer deposition of Ti5Si3 on itself. The slab was cut from the crystal at rev-vdW-DF2's lattice (a = 7.444, c = 5.105 Å), and is 7.7 Å thick, with its lowest 53% of atoms held and Si and Ti outermost. In rev-vdW-DF2 it had the lowest surface energy of 13 endings of 3 low-index faces that aren't polar, each in its smallest cell, at chemical potentials midway between those of the film's equilibria with its two neighbouring solids. It's a magnet in rev-vdW-DF2, with up to 0.3 μB on an atom, and the learned potentials that proposed its structures take no spin. In rev-vdW-DF2's tests of this slab with Cl, CO and an adatom, a finer k-mesh than the energies' moved an energy of adsorption by up to 0.005 eV (0.2%), and more held layers by 0.08 eV (3.8%), where the percentages are of those energies' mean size. The moments lie in the slab's held underside, and the calculated crystal has none. They vary by a few μB a cell with the method and the k-mesh, at little cost in energy. r²SCAN+rVV10 would make the clean slab a stronger magnet, and 10 meV an atom lower than without spin, but that state isn't used.", "method": "Plane-wave PAW DFT in our DFT code. rev-vdW-DF2 made the structures and vibrations, from starts that learned potentials proposed, and r²SCAN+rVV10, optB88-vdW and RPBE are single points on those structures. optB88-vdW is close kin to rev-vdW-DF2, so their agreement shows little, and RPBE has no dispersion, so it binds large fragments too weakly. A star marks what is adsorbed. Each fragment is alone in its cell on a clean face, where a film that grows is crowded and rough. Energies are electronic, with no zero-point energy unless they say so. The slab is Ti54Si36, with its lowest 48 atoms held, in a cell of 1.44 nm² by 25 Å, with a dipole correction. Its k-mesh is 2×2 shifted for structures and 3×3 shifted for energies, which are extrapolated from a Gaussian smearing of 0.2 eV. Each energy had a search for lower electronic states. rev-vdW-DF2's also tested for a magnet, and the other methods have spin only where it found one. Wavenumbers are with the slab held still, so by the reduced mass the stretch of a bond to one of its atoms is too low, by up to about half where that atom is much the lighter. Reactants and products are each at their lowest found, and apart, from runs that aren't among those timed here. For a metal complex that any cycle doses, a whole silane, H2, O2, O3 and N2O, that is only among the forms in which it lands from the gas. Free molecules and solids were relaxed in rev-vdW-DF2 too, in cells and meshes of their own, and each method has one cutoff for them and the slab. Atoms count as bonded within 1.22 times the sum of their covalent radii plus 0.1 Å, and hollows of different stacking aren't told apart.", "search": "The learned potential PET-MAD began 18 scans and 40 guesses with the bonds half made, and refined the lowest, which it also tried at 24 other places. Another learned potential climbed from 32 copies of the lowest tops. DFT tried 2 of the lowest paths, and a lower one may exist. Moves between sites and conformers are taken to be faster than the step. One calculator jumped between all these structures, which is the likely cause of any warning on its trajectory's energy.", "known_errors": ["Against 15 barriers of small molecules on Ru, Rh, Ir and NiAl, derived from measurements (three are those of functionals that match molecular beams, one of them RPBE), the mean absolute error was 0.41 eV (46% of the mean size) in rev-vdW-DF2, 0.50 (55%) in r²SCAN+rVV10, 0.35 (39%) in optB88-vdW and 0.16 (18%) in RPBE. On average rev-vdW-DF2 put the 7 from the gas 0.56 eV (77%) too low, the 5 splittings on the surface 0.29 eV (31%) too low and the 3 recombinations 0.28 eV (22%) too high. In rev-vdW-DF2, 29 differences between them of over 0.2 eV (0.87 on average) were 58% off, and 86% had the right sign. So rev-vdW-DF2 missed our pass mark (0.2 eV and 25%, with differences under 50% off and 85% right in sign). RPBE met it. Trends between faces are barely tested. No measured case had a halogen, a precursor or a large ligand, or was on Mo or a silicide.", "A random 162 steps were searched again on PET-MAD alone, about three times as hard and from another seed. In rev-vdW-DF2 its top was over 0.1 eV lower (about 14% of a typical barrier) in 24, and that much higher in 11. Only 10 of the lower ones were converged saddles that lead to the products, and those were at most 0.5 eV lower.", "As a test of the program alone, VASP made r²SCAN+rVV10 single points on the same structures for 1099 steps of smaller fragments without spin. Its barriers differed from our DFT code's by a mean 0.004 eV (0.6% of their mean size), and by at most 0.03."], "outcome": "The top is a saddle that was converged on DFT's forces, with a negative curvature along its mode. DFT relaxations from its two sides gave the structures before and after it. Those could stop at 0.05 eV/Å, so either may be a shelf and no true minimum.", "top_above_the_reactants_eV": {"rev-vdW-DF2": 0.27, "r²SCAN+rVV10": 0.3, "optB88-vdW": 0.26, "RPBE": 0.28, "range": "0.04 eV, 14% of their mean size (0.04 eV without RPBE)"}, "top_above_the_free_molecule_eV": {"rev-vdW-DF2": -2.34, "r²SCAN+rVV10": -2.28, "optB88-vdW": -2.35, "RPBE": -0.83, "range": "1.52 eV, 78% of their mean size (0.07 eV without RPBE)", "signs": "agree"}, "reaction_energy_eV": {"rev-vdW-DF2": -2.48, "r²SCAN+rVV10": -2.68, "optB88-vdW": -2.41, "RPBE": -2.28, "range": "0.40 eV, 16% of their mean size (0.27 eV without RPBE)", "signs": "agree"}, "rates": {"about": "By transition-state theory, at kT/h over the highest in free energy of the top and the two sides, with no tunnelling, diffusion or count of equivalent paths. Where two fragments meet, a constant is per site, and is to be multiplied by both coverages. The adsorbate's atoms vibrate harmonically on a rigid slab, with imaginary modes and those under 50 cm⁻¹ raised to that, which understates the entropy of what is loosely bound.", "°C": [200, 300, 400], "forward": {"rev-vdW-DF2_zero_point_change_to_the_top_eV": -0.01, "rev-vdW-DF2_prefactor_over_the_top_at_300_°C_per_s": "3.2e+12", "log10_rate_constant_per_s": {"rev-vdW-DF2": [9.7, 10.2, 10.6], "r²SCAN+rVV10": [9.4, 9.9, 10.3], "optB88-vdW": [9.8, 10.3, 10.6], "RPBE": [9.5, 10.1, 10.4], "range": [0.4, 0.4, 0.3], "range_without_RPBE": [0.4, 0.4, 0.3]}}, "backward": {"rev-vdW-DF2_zero_point_change_to_the_top_eV": -0.02, "rev-vdW-DF2_prefactor_over_the_top_at_300_°C_per_s": "1.2e+13", "log10_rate_constant_per_s": {"rev-vdW-DF2": [-16.0, -10.9, -7.3], "r²SCAN+rVV10": [-18.4, -12.9, -9.0], "optB88-vdW": [-15.1, -10.2, -6.7], "RPBE": [-14.0, -9.3, -5.9], "range": [4.4, 3.6, 3.1], "range_without_RPBE": [3.3, 2.7, 2.3]}}, "from_the_gas": {"about": "Of an ideal gas that is trapped at every collision, and then either leaves or takes this step, on 15 sites a nm².", "collisions_per_site_and_s_at_10_Pa": [5000.0, 4500.0, 4200.0], "log10_chance_per_collision": {"rev-vdW-DF2": [0.0, 0.0, 0.0], "r²SCAN+rVV10": [0.0, 0.0, 0.0], "optB88-vdW": [0.0, 0.0, 0.0], "RPBE": [0.0, 0.0, 0.0], "range": [0.0, 0.0, 0.0], "range_without_RPBE": [0.0, 0.0, 0.0]}}}, "in_rev-vdW-DF2": {"apart": {"SiCl3I*": "Cl to 1 Ti (×2); Si to 2 Ti; I to 1 Ti", "SiCl3*": "Cl to 1 Ti (×3); Si to 3 Ti", "I*": "I to 3 Ti"}, "along_the_path": {"before": {"eV_against_the_top_on_the_structures_mesh": -0.27, "parting_Si2–I5_Å": 2.62, "bonded": "Cl to 1 Ti (×2); Si to 2 Ti; I to 1 Ti"}, "top": {"eV_against_the_top_on_the_structures_mesh": 0.0, "parting_Si2–I5_Å": 3.48, "bonded": "Cl to 1 Ti (×2); Si to 1 Si and 2 Ti; I to 1 Ti"}, "after": {"eV_against_the_top_on_the_structures_mesh": -0.23, "parting_Si2–I5_Å": 4.51, "bonded": "Cl to 1 Ti (×2); Si to 1 Si and 2 Ti; I to 1 Ti"}}, "at_the_top": {"bonds_to_the_slab_Å": {"Cl1–Ti(s)": [2.45], "Si2–Si(s)": [2.62], "Si2–Ti(s)": [2.64, 2.64], "Cl3–Ti(s)": [2.45], "I5–Ti(s)": [2.67]}, "own_bonds_Å": {"Cl1–Si2": 2.32, "Si2–Cl3": 2.32, "Si2–Cl4": 2.08}, "bader_charge_e": -1.32, "bader_charges_e": {"Cl1": -0.65, "Si2": 1.13, "Cl3": -0.65, "Cl4": -0.7, "I5": -0.46}, "work_function_eV": {"clean": 4.54, "with_it": 5.02}, "d_band_centre_of_the_bonded_atoms_when_clean_eV": 0.95, "moment_of_the_cell_μB": {"clean": 2.07, "with_it": 2.89}, "largest_move_of_a_slab_atom_Å": 0.3, "wavenumbers_cm-1": "44i 36 40 62 78 96 108 127 152 162 211 223 266 316 508", "structure_Å": "Cl1 0.00 0.00 2.29; Si2 -0.82 -2.15 1.97; Cl3 -2.27 -3.94 2.29; Cl4 0.24 -2.77 3.65; I5 -3.76 -0.46 2.75; Ti(s) -0.28 -0.58 -0.08; Ti(s) -1.92 -3.41 -0.08; Si(s) 0.66 -3.00 -0.02; Ti(s) -3.51 -0.60 0.10"}}, "doubts": ["Some of these results are doubtful; see the notes after them."], "notes_on_the_results": {"doubts": ["SiCl3I* has no spin in r²SCAN+rVV10, which would make the slab a stronger magnet. Its energy includes rev-vdW-DF2's change with spin less the clean slab's, of -0.02 eV.", "SiCl3I* had the program's warning on its electronic state: unconfirmed state.", "SiCl3* has no spin in r²SCAN+rVV10, which would make the slab a stronger magnet. Its energy includes rev-vdW-DF2's change with spin less the clean slab's, of -0.01 eV.", "SiCl3* had the program's warning on its electronic state: unconfirmed state.", "I* has no spin in r²SCAN+rVV10, which would make the slab a stronger magnet. Its energy includes rev-vdW-DF2's change with spin less the clean slab's, of -0.03 eV.", "I* had the program's warning on its electronic state: unconfirmed state.", "The top has no spin in r²SCAN+rVV10, which would make the slab a stronger magnet. Its energy includes rev-vdW-DF2's change with spin less the clean slab's, of -0.02 eV.", "The top had the program's warning on its electronic state: unconfirmed state.", "On PET-MAD the molecule broke as it landed in 77 of 112 tries, so it probably also has a faster way to split than this one."]}, "run_times": ["a search for a fragment's poses with the learned potential PET-MAD (95 atoms): 1,441 s on 16 vCPUs (AMD EPYC).", "a search for a step's saddles with the learned potential PET-MAD (95 atoms): 1,286 s on 16 vCPUs (Intel Xeon).", "rev-vdW-DF2 search for a saddle and its ends in our DFT code, with the learned potential PET-MAD choosing the steps (95 atoms): 2,370 s on 16 vCPUs (AMD EPYC).", "rev-vdW-DF2 relaxation of a slab in our DFT code (90 atoms): 360 s on 16 vCPUs (AMD EPYC).", "rev-vdW-DF2 single point on a slab in our DFT code, with a search for lower electronic states, 5 runs (90 to 95 atoms): 38 to 9,352 s each on 16 vCPUs (AMD EPYC, Intel Xeon).", "r²SCAN+rVV10 single point on a slab in our DFT code, with a search for lower electronic states, 2 runs (90 to 95 atoms): 218 to 334 s each on 16 vCPUs (AMD EPYC, Intel Xeon).", "optB88-vdW single point on a slab in our DFT code, with a search for lower electronic states, 2 runs (90 to 95 atoms): 889 to 2,021 s each on 16 vCPUs (AMD EPYC, Intel Xeon).", "RPBE single point on a slab in our DFT code, with a search for lower electronic states, 2 runs (90 to 95 atoms): 713 to 1,175 s each on 16 vCPUs (AMD EPYC).", "searches for saddles and their ends with a learned potential, and not DFT (95 atoms): 30 s on one shared H100.", "rev-vdW-DF2 force constants of an adsorbate by finite differences in our DFT code (95 atoms): 1,563 s on 16 vCPUs (AMD EPYC)."]}